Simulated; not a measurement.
{"formula": "Ag2CuAlF6", "space_group": "C2/m", "property": "electric field gradients and quadrupole couplings", "method": {"name": "r²SCAN", "program": "dft", "known_error": "In our tests on 74 crystals, 83 quadrupole couplings of various elements lay typically 10% from the measured ones, and within 25% four times in five, though small ones can be far off."}, "notes": ["The gradients are for atoms at rest. Vzz is the tensor's principal value of largest size. A coupling is the size of eQVzz/h, for the isotope's tabulated quadrupole moment Q (Stone, IAEA, INDC(NDS)-0833, 2021). A site's number counts its element's sites in the structure's order.", "The remaining notes are on the crystal's structure and ground state.", "r²SCAN puts Cu's and Ag's filled d levels too high, so such a compound's gap is typically 1 to 2 eV too narrow, and can close."], "caution": "Some of these results are doubtful; see the notes after them.", "values": {"sites": {"Ag": {"Vzz_1e21_V_per_m2": -6.99, "asymmetry": 0.14}, "Cu": {"Vzz_1e21_V_per_m2": 4.67, "asymmetry": 0.28, "Vzz_axis": "along c", "isotope": "63Cu", "quadrupole_coupling_size_MHz": 24.8, "highest_NQR_line_MHz": 12.6}, "Al": {"Vzz_1e21_V_per_m2": 1.52, "asymmetry": 0.1, "isotope": "27Al", "quadrupole_coupling_size_MHz": 5.38, "highest_NQR_line_MHz": 1.61}, "F1": {"Vzz_1e21_V_per_m2": 11.8, "asymmetry": 0.35}, "F2": {"Vzz_1e21_V_per_m2": -6.99, "asymmetry": 0.89}}}, "structure": {"cell": {"a": 6.694, "b": 8.421, "c": 4.959, "beta": 110.58}, "sites": [["Ag", "4g", 0, 0.1659, 0], ["Cu", "2c", 0, 0, 0.5], ["Al", "2d", 0, 0.5, 0.5], ["F", "4i", 0.2905, 0, 0.6628], ["F", "8j", 0.143, 0.3484, 0.7457]], "relaxed_in": "r²SCAN", "starting_structure": "a calculated one from the Alexandria database"}, "ground_state": {"method": "r²SCAN", "program": "dft", "energy_above_hull_meV_per_atom": 95, "magnetic_order": "none"}, "notes_on_the_results": {"notes": ["By Löwdin's projections, Cu's d orbitals hold 9.63 electrons, and dxy + dx²−y² − (dxz + dyz)/2 − dz² is −0.10, with z along the axis of Vzz. These counts move charge from anions to cations, so they compare only between sites with like neighbours, and to about 0.03 electron. A positive imbalance makes Vzz more positive, but uneven p orbitals, which aren't counted, often outweigh it.", "Where the asymmetry is near 1, Vzz's sign and axis say little."]}, "run_times": {"this_property": ["r²SCAN single point with electric field gradients (10 atoms, 288 k-points): 19 s on 4 vCPUs (AMD EPYC).", "r²SCAN single point (10 atoms, 288 k-points): 24 s on 4 vCPUs (AMD EPYC).", "Together these used 2.9 vCPU-minutes."]}}